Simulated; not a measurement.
{"fragment": "CNH", "formula": "CHN", "face": "Ti₅Si₃(0001)", "about": "Part of a network of reactions for the thermal atomic layer deposition of Ti5Si3 on itself. The slab was cut from the crystal at rev-vdW-DF2's lattice (a = 7.444, c = 5.105 Å), and is 7.7 Å thick, with its lowest 53% of atoms held and Si and Ti outermost. In rev-vdW-DF2 it had the lowest surface energy of 13 endings of 3 low-index faces that aren't polar, each in its smallest cell, at chemical potentials midway between those of the film's equilibria with its two neighbouring solids. It's a magnet in rev-vdW-DF2, with up to 0.3 μB on an atom, and the learned potentials that proposed its structures take no spin. In rev-vdW-DF2's tests of this slab with Cl, CO and an adatom, a finer k-mesh than the energies' moved an energy of adsorption by up to 0.005 eV (0.2%), and more held layers by 0.08 eV (3.8%), where the percentages are of those energies' mean size. The moments lie in the slab's held underside, and the calculated crystal has none. They vary by a few μB a cell with the method and the k-mesh, at little cost in energy. r²SCAN+rVV10 would make the clean slab a stronger magnet, and 10 meV an atom lower than without spin, but that state isn't used.", "method": "Plane-wave PAW DFT. rev-vdW-DF2 made the structures and vibrations, from starts that learned potentials proposed, and r²SCAN+rVV10, optB88-vdW and RPBE are single points on those structures. optB88-vdW is close kin to rev-vdW-DF2, so their agreement shows little, and RPBE has no dispersion, so it binds large fragments too weakly. A star marks what is adsorbed. Each fragment is alone in its cell on a clean face, where a film that grows is crowded and rough. Energies are electronic, with no zero-point energy unless they say so. The slab is Ti54Si36, with its lowest 48 atoms held, in a cell of 1.44 nm² by 22.5 Å, with a dipole correction. Its k-mesh is 2×2 shifted for structures and 3×3 shifted for energies, which are extrapolated from a Gaussian smearing of 0.2 eV. Each energy had a search for lower electronic states. rev-vdW-DF2's also tested for a magnet, and the other methods have spin only where it found one. Free molecules and solids were relaxed in rev-vdW-DF2 too, in cells and meshes of their own, and each method has one cutoff for them and the slab. Atoms count as bonded within 1.22 times the sum of their covalent radii plus 0.1 Å, and hollows of different stacking aren't told apart. Wavenumbers are with the slab held still, so by the reduced mass the stretch of a bond to one of its atoms is too low, by up to about half where that atom is much the lighter.", "search": "The learned potential PET-MAD relaxed 40 starts, which were made by docking it at random sites. It then tried 16 changes to the lowest. Another learned potential relaxed 96 more starts. DFT relaxed 4 of the proposed structures. Its state came from none of those searches' starts, but from a second search or a saddle's descent.", "known_errors": ["Against 9 binding energies of H, O and small molecules on Ru, Rh and Ir, derived from measurements, the mean absolute error was 0.33 eV (29% of the mean size) in rev-vdW-DF2, 0.49 (43%) in r²SCAN+rVV10, 0.33 (29%) in optB88-vdW and 0.29 (25%) in RPBE. In rev-vdW-DF2, all of them were too strong. RPBE's error is mostly that of NH₃ and two alkanes, which it binds too weakly or not at all. In rev-vdW-DF2, 7 differences between them of over 0.2 eV (0.61 on average) were 25% off, and 100% had the right sign. So rev-vdW-DF2 missed our pass mark (0.2 eV and 25%, with differences under 50% off and 85% right in sign). Trends between faces are barely tested. No measured case had a halogen, a precursor or a large ligand, or was on Mo or a compound.", "A random 75 early fragments were searched again, about three times as hard and from another seed. In rev-vdW-DF2 that found a state over 0.1 eV lower (3% of a mean formation energy) in 6 of them, by at most 0.8 eV. The larger ones among them had had about 50 to 65 starts on PET-MAD, where later ones have 112."], "first_starts_that_became_something_else_on_PET-MAD": {"CN* + H*": 2}, "formation_energy_eV": {"reaction": "CH4(g) + NH3(g) → CNH* + 3 H2(g)", "rev-vdW-DF2": -0.16, "r²SCAN+rVV10": 0.05, "optB88-vdW": -0.08, "RPBE": 1.19, "range": "1.35 eV, 365% of their mean size (0.21 eV without RPBE)", "signs": "differ"}, "in_rev-vdW-DF2": {"bonded": "C to 6 Ti; N to 3 Ti; H to 1 Ti", "bonds_to_the_slab_Å": {"C1–Ti(s)": [2.14, 2.16, 2.17, 2.27, 2.28, 2.32], "N2–Ti(s)": [1.96, 2.03, 2.18], "H3–Ti(s)": [2.02]}, "own_bonds_Å": {"C1–N2": 1.53, "N2–H3": 1.09}, "bader_charge_e": "not given, as its basins were doubtful", "work_function_eV": {"clean": 4.54, "with_it": 4.38}, "d_band_centre_of_the_bonded_atoms_when_clean_eV": 1.0, "moment_of_the_cell_μB": {"clean": 2.07, "with_it": 2.82}, "largest_move_of_a_slab_atom_Å": 0.3, "wavenumbers_cm-1": "265 367 490 511 554 654 699 975 2352", "poses_and_their_eV_above_it_on_the_structures_mesh": [["C to 6 Ti; N to 3 Ti; H to 1 Ti", 0.0], ["C to 3 Ti; N to 2 Ti", 0.29], ["C to 1 Si and 2 Ti; N to 3 Ti", 0.61]], "structure_Å": "C1 0.00 0.00 -1.11; N2 0.13 -0.10 0.42; H3 -0.09 0.80 0.98; Ti(s) -1.59 -0.93 -2.53; Ti(s) 1.51 -0.92 -2.54; Ti(s) -0.03 1.78 -2.51; Ti(s) -0.15 -1.96 -0.17; Ti(s) -1.74 0.86 -0.20; Ti(s) 1.72 0.97 -0.24"}, "doubts": ["Some of these results are doubtful; see the notes after them."], "notes_on_the_results": {"doubts": ["It has no spin in r²SCAN+rVV10, which would make the slab a stronger magnet. Its energy includes rev-vdW-DF2's change with spin less the clean slab's, of -0.02 eV.", "It had the program's warning on its electronic state: unconfirmed state.", "It has an atom of C sunk below the slab's outer ones, and lies 0.29 eV in rev-vdW-DF2 under its lowest pose without that. Sites under a face weren't sought, so another face's or fragment's may have been missed."]}, "run_times": ["a search for a fragment's poses with the learned potential PET-MAD (93 atoms): 189 s on 16 vCPUs (Intel Xeon).", "relaxations with a learned potential, and not DFT (93 atoms): 7 s on one shared H100.", "rev-vdW-DF2 relaxation of a slab, 5 runs (90 to 93 atoms): 360 to 1,125 s each on 16 vCPUs (AMD EPYC, Intel Xeon).", "rev-vdW-DF2 single point on a slab, with a search for lower electronic states, 5 runs (90 to 93 atoms): 62 to 2,217 s each on 16 vCPUs (AMD EPYC, Intel Xeon).", "r²SCAN+rVV10 single point on a slab, with a search for lower electronic states, 2 runs (90 to 93 atoms): 171 to 187 s each on 16 vCPUs (AMD EPYC).", "optB88-vdW single point on a slab, with a search for lower electronic states, 2 runs (90 to 93 atoms): 970 to 1,603 s each on 16 vCPUs (AMD EPYC, Intel Xeon).", "RPBE single point on a slab, with a search for lower electronic states, 2 runs (90 to 93 atoms): 667 to 799 s each on 16 vCPUs (AMD EPYC).", "rev-vdW-DF2 force constants of an adsorbate by finite differences in the DFT code (93 atoms): 633 s on 16 vCPUs (AMD EPYC)."]}